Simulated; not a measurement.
{"material": "amorphous SiO₂/largely crystalline HfO₂ with an oxide layer of Ga, at 10.9×10¹⁴ cations/cm²", "family": "thinner and thicker dipole layers between amorphous silica and largely crystalline hafnia", "design": {"dopant": "Ga", "codopant": null, "share": 50, "cations": 12}, "added_cations_1e14_per_cm2": {"Ga": 10.88}, "method": "Learned potentials made this structure. NEP89 quenched the two films, and PET-MAD relaxed them, and then, with every mass set to 25 u, melted the middle of the stack at 5000 K, held it at 3200 K for 4.5 ps, cooled it to 1400 K in 9 ps and then to 100 K, and relaxed it. r²SCAN at 500 eV (PAW, Γ point, dipole correction) then relaxed it for up to 12 steps, towards 0.12 eV/Å. Atoms tagged 0 stayed where the potentials put them, and those tagged 2 moved as one body. The undoped stacks' and crystalline oxides' values were calculated beforehand in the DFT code, with the same PAW files. A threshold shift is the vacuum step of a blank, which is the same stack with a layer of HfO₂, less this stack's. The blank's layer has as many cations as this one. What HSE06 adds to the blank is taken from a blank with eight. No cell was tested for whether bonds still join the silica to the hafnia.", "check_against_measurements": "At this dose the method failed its check. With La, Al and Y, mean shifts from the blank were 0.37 V off, where predicting no shift gives 0.29, though the three came out in the measured order. From the stack with no layer, which wasn't the check's zero, they were 0.20 V off. The measured values were interpolated or scaled from other doses, and the other elements and quantities are unchecked at this one. No measured shift was compared for Ga.", "limits": "There is no silicon channel, gate metal or fixed charge, and the layer was put at the interface by hand. The potentials have no explicit long-range electrostatics. PET-MAD's energies favour large dipoles more than r²SCAN's do, so it probably exaggerates differences between layers. The slab's free faces can set its gap. The melt's height is fixed by an assumed volume for each oxide, which the added thickness mostly repeats.", "note": "This is one small glass. Its step scatters from glass to glass by 0.6 to 1.2 V, depending on the layer, so only the mean of many is a prediction. A state's shares are as the DFT code divides it among the atoms, and another division would give other shares.", "zero_of_the_shifts": "The blank only adds HfO₂ to HfO₂, which should shift nothing, yet its vacuum step lies 0.41 ± 0.05 V from that of the stack with no layer, for an unknown cause. So the zero of these shifts is unsure by about that much, and those from the blank were mostly more negative than the measured ones.", "threshold_shift_of_all_cells_V": {"mean": 0.132, "standard_error": 0.076, "cells": 128, "mean_from_the_stack_with_no_layer": 0.542}, "r2SCAN": {"vacuum_step_hafnia_less_silica_eV": -1.956, "slab_gap_eV": 3.77, "highest_filled_state_shares": {"O": 0.95, "Si": 0.0, "Hf": 0.04, "Ga": 0.0}, "lowest_empty_state_shares": {"O": 0.56, "Si": 0.01, "Hf": 0.06, "Ga": 0.37}, "threshold_shift_V": -0.026, "largest_force_left_eV_per_angstrom": 0.08, "dopants": {"Ga": {"effective_coordination_number": 3.93, "oxygen_bond_angstrom": 1.859, "share_of_its_oxygens_on_Si": 0.21, "share_of_its_oxygens_on_Hf": 0.5}}, "Si_O_Si_bridges": 45, "oxygens_on_one_Si": 6, "O_O_bonds": 0}, "structure_from_the_learned_potentials": {"cell_angstrom": [10.5, 10.5, 30.0], "elements": "O O O O Si O Si O O O O O Si O O Si Si Si O Si Si O O O Si O Si O O Si O O O Si O O O O O Si Si O O Si O O O O O Si Si O O O O O O Si Si O Si O O O Si Si O O Si O O Si O O Hf Hf O O O O O O O O O Hf Hf O Hf O Hf Hf Hf Hf O O Hf O Hf O O O O O O O O Hf Hf O Hf Hf Hf O O O Hf O O O O O O Hf O Hf O O O O O O Hf Hf O O O Hf O O O O Hf Hf O O O O O Ga O Ga Ga Ga O Ga O O Ga O Ga O Ga Ga O Ga O O Ga O O O O Ga", "tags": "101100001101111010111001000011101101111100010001011101000000111001010010112112121122211212111222212212111212222211222221211211111212212111122212111111111111111111111111111111", "positions_angstrom": [[4.042, 8.195, 10.503], [8.443, 6.073, 8.011], [7.199, 1.694, 14.167], [5.007, 10.298, 11.821], [9.724, 2.888, 8.492], [2.887, 0.908, 8.196], [4.263, 3.494, 7.164], [10.034, 6.24, 6.001], [0.438, 8.051, 12.194], [1.211, 9.06, 9.99], [4.219, 4.968, 6.498], [9.784, 6.558, 10.411], [3.695, 1.736, 9.345], [4.245, 5.743, 10.914], [0.543, 5.44, 12.523], [7.697, 0.242, 6.022], [2.276, 2.466, 12.061], [8.454, 5.959, 6.378], [6.748, 1.655, 11.522], [4.281, 4.824, 12.225], [7.159, 4.838, 11.898], [3.634, 6.554, 8.359], [2.22, 6.694, 6.195], [0.761, 2.787, 11.582], [1.938, 1.7, 7.11], [7.77, 4.581, 5.787], [6.352, 8.117, 6.281], [4.83, 7.526, 6.137], [7.657, 5.085, 10.362], [5.966, 0.492, 10.747], [9.124, 1.417, 12.447], [3.028, 2.708, 6.408], [8.933, 8.83, 9.198], [8.955, 5.549, 9.47], [8.655, 2.882, 7.305], [9.481, 1.89, 9.808], [8.097, 3.718, 12.593], [5.7, 4.101, 12.032], [3.002, 1.762, 10.792], [10.187, 1.614, 11.269], [7.491, 9.409, 8.665], [9.236, 10.458, 5.578], [0.541, 7.594, 8.096], [1.209, 9.339, 11.585], [6.641, 9.567, 5.549], [3.904, 3.24, 8.757], [10.012, 4.357, 9.127], [6.873, 9.852, 10.074], [6.643, 8.289, 7.864], [3.409, 6.782, 9.98], [7.725, 2.129, 12.719], [2.64, 9.383, 12.307], [7.672, 0.173, 7.656], [0.501, 0.258, 11.56], [0.144, 10.117, 7.863], [0.609, 8.67, 5.694], [5.844, 3.1, 6.993], [0.024, 8.908, 8.944], [0.727, 7.261, 6.495], [7.322, 1.73, 5.47], [0.553, 6.601, 11.43], [3.018, 3.874, 12.374], [1.893, 6.523, 10.497], [1.306, 0.767, 5.938], [0.179, 10.134, 6.233], [4.163, 8.94, 11.969], [0.671, 2.4, 7.911], [7.123, 6.168, 12.807], [3.73, 6.478, 6.762], [7.495, 7.1, 5.735], [5.154, 1.099, 9.498], [7.357, 3.101, 6.376], [7.985, 3.716, 18.944], [10.209, 1.983, 20.754], [7.384, 7.162, 24.102], [1.16, 3.566, 20.292], [9.212, 5.935, 17.125], [8.532, 1.912, 24.53], [4.692, 0.466, 18.908], [8.858, 3.663, 22.717], [2.23, 5.338, 20.524], [8.538, 8.758, 16.996], [3.281, 5.408, 24.528], [0.884, 3.659, 22.524], [0.845, 8.911, 24.483], [1.072, 0.022, 20.365], [8.909, 1.853, 19.104], [8.533, 8.91, 24.53], [6.51, 3.739, 20.451], [6.132, 3.664, 22.518], [3.683, 8.769, 19.164], [5.329, 3.684, 16.811], [1.121, 7.122, 20.386], [7.384, 3.662, 24.104], [3.287, 8.915, 24.527], [6.091, 8.913, 24.472], [4.723, 8.914, 22.997], [9.59, 3.978, 15.173], [9.975, 8.912, 23.008], [3.286, 1.912, 24.526], [2.242, 10.196, 18.571], [3.603, 3.662, 22.709], [7.525, 7.186, 18.711], [7.54, 5.532, 20.636], [2.29, 8.849, 20.681], [3.608, 7.162, 22.717], [0.85, 8.815, 16.294], [4.723, 1.914, 22.997], [7.387, 0.16, 24.104], [0.842, 1.913, 24.485], [9.975, 1.913, 23.009], [2.137, 3.66, 24.107], [6.325, 0.227, 20.388], [2.495, 7.13, 18.803], [8.856, 7.165, 22.712], [6.087, 5.413, 24.474], [2.137, 7.162, 24.108], [6.134, 7.16, 22.516], [0.886, 7.165, 22.523], [4.966, 5.359, 20.851], [3.607, 0.165, 22.71], [10.168, 7.306, 19.011], [7.501, 1.914, 20.644], [2.142, 0.161, 24.109], [7.632, 0.212, 18.829], [6.331, 7.179, 20.434], [10.255, 5.301, 20.728], [2.195, 1.715, 20.604], [4.948, 7.097, 18.999], [0.839, 5.416, 24.476], [7.471, 8.937, 20.607], [8.529, 5.415, 24.527], [4.72, 5.411, 22.999], [3.726, 5.418, 19.113], [6.091, 1.915, 24.471], [4.958, 8.988, 20.782], [3.902, 3.172, 15.438], [8.973, 5.514, 19.096], [10.208, 8.963, 20.876], [8.86, 0.162, 22.718], [0.885, 0.161, 22.528], [6.134, 0.161, 22.517], [8.895, 8.999, 19.139], [9.971, 5.415, 23.003], [4.112, 5.334, 16.89], [1.519, 4.848, 15.408], [5.031, 2.037, 20.874], [4.334, 5.564, 13.767], [0.055, 3.588, 18.504], [2.74, 1.772, 15.126], [6.009, 1.725, 16.714], [6.852, 7.927, 17.04], [9.932, 7.695, 16.323], [8.279, 5.466, 15.595], [2.852, 3.459, 18.926], [1.55, 10.365, 16.867], [2.343, 1.602, 13.404], [1.216, 1.706, 16.264], [5.84, 6.857, 13.89], [10.181, 0.135, 18.866], [7.657, 2.24, 15.788], [5.344, 3.89, 18.776], [3.272, 4.97, 15.251], [3.706, 1.949, 19.592], [4.834, 8.158, 13.202], [0.004, 3.119, 16.606], [6.723, 6.794, 15.553], [9.546, 6.689, 14.764], [4.981, 0.239, 16.993], [3.362, 0.299, 16.088], [5.366, 8.991, 17.286], [8.994, 1.994, 16.966], [7.02, 4.087, 15.895], [0.17, 5.268, 14.251]]}, "structure_after_r2SCAN": {"cell_angstrom": [10.5, 10.5, 30.0], "elements": "O O O O Si O Si O O O O O Si O O Si Si Si O Si Si O O O Si O Si O O Si O O O Si O O O O O Si Si O O Si O O O O O Si Si O O O O O O Si Si O Si O O O Si Si O O Si O O Si O O Hf Hf O O O O O O O O O Hf Hf O Hf O Hf Hf Hf Hf O O Hf O Hf O O O O O O O O Hf Hf O Hf Hf Hf O O O Hf O O O O O O Hf O Hf O O O O O O Hf Hf O O O Hf O O O O Hf Hf O O O O O Ga O Ga Ga Ga O Ga O O Ga O Ga O Ga Ga O Ga O O Ga O O O O Ga", "tags": "101100001101111010111001000011101101111100010001011101000000111001010010112112121122211212111222212212111212222211222221211211111212212111122212111111111111111111111111111111", "positions_angstrom": [[3.957, 8.298, 10.45], [8.443, 6.073, 8.011], [7.026, 1.708, 13.996], [4.96, 10.402, 11.765], [9.724, 2.888, 8.492], [2.887, 0.908, 8.196], [4.263, 3.494, 7.164], [10.034, 6.24, 6.001], [0.444, 8.04, 12.175], [1.214, 9.06, 9.984], [4.219, 4.968, 6.498], [9.76, 6.584, 10.374], [3.714, 1.73, 9.314], [4.291, 5.846, 10.852], [0.507, 5.428, 12.434], [7.697, 0.242, 6.022], [2.214, 2.521, 11.912], [8.454, 5.959, 6.378], [6.805, 1.676, 11.353], [4.225, 4.859, 12.104], [7.071, 4.849, 11.813], [3.634, 6.554, 8.359], [2.22, 6.694, 6.195], [0.724, 2.797, 11.362], [1.938, 1.7, 7.11], [7.77, 4.581, 5.787], [6.352, 8.117, 6.281], [4.83, 7.526, 6.137], [7.616, 5.102, 10.304], [5.964, 0.499, 10.674], [9.132, 1.528, 12.468], [3.028, 2.708, 6.408], [8.934, 8.847, 9.207], [8.945, 5.544, 9.453], [8.655, 2.882, 7.305], [9.394, 1.874, 9.766], [8.021, 3.758, 12.519], [5.62, 4.086, 11.935], [3.017, 1.737, 10.754], [10.124, 1.623, 11.212], [7.491, 9.409, 8.665], [9.236, 10.458, 5.578], [0.541, 7.594, 8.096], [1.153, 9.364, 11.57], [6.641, 9.567, 5.549], [3.904, 3.24, 8.757], [10.012, 4.357, 9.127], [6.837, 9.798, 10.075], [6.643, 8.289, 7.864], [3.394, 6.851, 9.945], [7.68, 2.167, 12.61], [2.574, 9.503, 12.285], [7.672, 0.173, 7.656], [0.362, 0.232, 11.51], [0.144, 10.117, 7.863], [0.609, 8.67, 5.694], [5.844, 3.1, 6.993], [0.024, 8.908, 8.944], [0.727, 7.261, 6.495], [7.322, 1.73, 5.47], [0.541, 6.612, 11.369], [2.94, 3.94, 12.186], [1.894, 6.53, 10.467], [1.306, 0.767, 5.938], [0.179, 10.134, 6.233], [4.082, 9.063, 11.901], [0.671, 2.4, 7.911], [7.012, 6.163, 12.745], [3.73, 6.478, 6.762], [7.495, 7.1, 5.735], [5.17, 1.083, 9.407], [7.357, 3.101, 6.376], [7.66, 3.945, 18.66], [9.896, 2.214, 20.5], [7.059, 7.396, 23.816], [0.864, 3.788, 20.031], [8.941, 6.131, 16.88], [8.207, 2.146, 24.244], [4.381, 0.69, 18.638], [8.533, 3.897, 22.431], [1.92, 5.567, 20.244], [8.264, 8.956, 16.74], [2.957, 5.642, 24.241], [0.56, 3.893, 22.238], [0.52, 9.145, 24.196], [0.772, 0.244, 20.091], [8.602, 2.08, 18.861], [8.208, 9.144, 24.244], [6.204, 3.965, 20.183], [5.808, 3.898, 22.231], [3.37, 8.98, 18.892], [5.121, 3.9, 16.573], [0.815, 7.347, 20.102], [7.06, 3.896, 23.817], [2.963, 9.15, 24.24], [5.767, 9.147, 24.185], [4.399, 9.148, 22.71], [9.406, 4.144, 14.983], [9.651, 9.146, 22.722], [2.962, 2.146, 24.24], [1.924, 10.385, 18.309], [3.279, 3.896, 22.423], [7.224, 7.378, 18.449], [7.228, 5.755, 20.379], [1.986, 9.067, 20.418], [3.283, 7.397, 22.431], [0.558, 9.006, 16.026], [4.398, 2.148, 22.71], [7.062, 0.395, 23.817], [0.518, 2.148, 24.198], [9.65, 2.147, 22.723], [1.812, 3.895, 23.82], [6.006, 0.45, 20.104], [2.186, 7.348, 18.525], [8.532, 7.399, 22.425], [5.762, 5.647, 24.188], [1.812, 7.396, 23.821], [5.809, 7.395, 22.229], [0.561, 7.399, 22.237], [4.653, 5.58, 20.566], [3.282, 0.399, 22.424], [9.865, 7.538, 18.737], [7.179, 2.138, 20.377], [1.817, 0.396, 23.822], [7.32, 0.441, 18.556], [6.021, 7.405, 20.157], [9.944, 5.538, 20.457], [1.892, 1.936, 20.313], [4.641, 7.319, 18.727], [0.515, 5.65, 24.189], [7.157, 9.159, 20.315], [8.205, 5.649, 24.24], [4.396, 5.646, 22.712], [3.423, 5.637, 18.838], [5.766, 2.149, 24.184], [4.646, 9.216, 20.502], [3.646, 3.363, 15.281], [8.661, 5.739, 18.836], [9.895, 9.196, 20.594], [8.535, 0.396, 22.431], [0.561, 0.395, 22.241], [5.81, 0.395, 22.231], [8.595, 9.237, 18.86], [9.646, 5.649, 22.716], [3.927, 5.559, 16.661], [1.328, 5.112, 15.317], [4.705, 2.262, 20.599], [4.222, 5.629, 13.614], [-0.256, 3.774, 18.277], [2.508, 1.959, 14.983], [5.735, 1.926, 16.481], [6.583, 8.121, 16.796], [9.651, 7.882, 16.068], [8.062, 5.615, 15.336], [2.524, 3.692, 18.652], [1.25, 10.544, 16.606], [2.17, 1.703, 13.276], [0.964, 1.891, 16.068], [5.7, 6.93, 13.726], [9.877, 0.366, 18.603], [7.39, 2.377, 15.582], [5.018, 4.051, 18.532], [3.059, 5.173, 15.056], [3.404, 2.192, 19.296], [4.729, 8.267, 13.127], [-0.259, 3.275, 16.414], [6.52, 6.92, 15.388], [9.331, 6.847, 14.519], [4.726, 0.432, 16.752], [3.102, 0.451, 15.878], [5.117, 9.195, 17.056], [8.728, 2.167, 16.753], [6.807, 4.231, 15.61], [-0.003, 5.432, 14.127]]}, "run_times": ["melt and quench of 2 cells with the learned potential PET-MAD, 64 runs (174 atoms): 2,351 to 6,699 s each on 4 vCPUs (AMD EPYC, Intel Xeon).", "r²SCAN relaxation, 128 runs (174 atoms): 99 to 1,350 s each on 16 vCPUs (AMD EPYC, Intel Xeon).", "HSE06 single point, 4 runs (174 atoms): 418 to 975 s each on 16 vCPUs (AMD EPYC, Intel Xeon)."]}